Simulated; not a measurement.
{"series": "A molecule breaks one of a surface atom's bonds (the etchant: HF; the surface: Ge(111), with one H on each top Ge atom; the site: 1; the bond: to *Ge (a back bond); the atom's end groups: H₃; the atom's bonds to the solid: 1; the added atom: Si)", "what_changes": "the proton's relay", "about": "These values are gathered from the members' own records, and the series may have further members that aren't given here. A pair of members is compared in the methods that have both. The methods disagree on it if two put it in opposite orders, each by more than any stated margin, and it's otherwise too close to tell if one is within that margin. Signs are counted likewise. A percentage is null where the mean size is within the margin. Agreement between methods doesn't show that they're right.", "quantities": [{"quantity": "the barrier from the lowest earlier minimum on the surface to the saddle, in eV", "methods_and_checks": ["Plane-wave PAW DFT on slabs in VASP 6.6.1, with no zero-point terms. A learned potential proposed the structures, r²SCAN+rVV10 converged them, and any other method is a single point on those. Where 17 saddles from the same search were set against experiments, mostly for small molecules on silicon and metals, r²SCAN+rVV10's energy from the gas was off by 0.38 eV on average (70% of their mean size), and too low in 16. Against seven measured activation energies of eliminations from silanes, halodisilanes and germanes in the gas, r²SCAN+rVV10 with zero-point terms was off by 0.18 eV on average (8%), and missed our mark on the changes between like reactions (0.28 eV off, or about 100% of their mean size). On those molecules ωB97M-V (7%) and CCSD(T) (5%) met our marks. The highest step of one atom's removal didn't predict the measured activation energies of eight whole etches of Si and SiO₂, and missed our mark. Three of those, all by halogens or their atoms, had a stage for which no path to a stable product was found, and the other five were off by 0.8 eV on average (about 80%). These checks, and any counts of repeated searches, are from calculations in our DFT code, another code. The quickest 26 of 28 steps that were searched afresh in both codes had the same sort of outcome, though in one a search found only a part of the path. Their r²SCAN+rVV10 barriers and other energies differed by a mean 0.018 eV (under 2%), and by at most 0.05 eV but for two reaction energies (0.13 and 0.28 eV), whose searches probably found different products. The other 2 weren't compared. RPBE has no dispersion term, so can put a state that dispersion binds, as it does a large adsorbed molecule, far too high. The methods' agreement is therefore also counted without it. A value “on a cluster” is a hybrid's on the slab, corrected to the named method on a cluster that is cut from it, and so isn't independent of that hybrid's."], "members": [{"member": "H₂O", "r²SCAN+rVV10": 0.97, "CCSD(T) on a cluster": 1.2, "HSE06-D3(BJ)": 1.08, "rev-vdW-DF2": 0.89, "RPBE": 1.13, "ωB97M-V on a cluster": 1.1}, {"member": "none", "r²SCAN+rVV10": 1.45, "CCSD(T) on a cluster": 1.78, "HSE06-D3(BJ)": 1.59, "rev-vdW-DF2": 1.39, "RPBE": 1.52, "ωB97M-V on a cluster": 1.65}], "agreement": {"margin": 0.03, "all methods but CCSD(T) on a cluster and RPBE and ωB97M-V on a cluster": {"on_each_member's_sign": {"agree": 2, "disagree": 0}, "on_each_pair's_order": {"agree": 1, "disagree": 0}}, "all methods": {"on_each_member's_sign": {"agree": 2, "disagree": 0}, "on_each_pair's_order": {"agree": 1, "disagree": 0}}, "HSE06-D3(BJ) against r²SCAN+rVV10": {"on_each_member's_sign": {"agree": 2, "disagree": 0}, "on_each_pair's_order": {"agree": 1, "disagree": 0}, "mean_difference": 0.125, "mean_absolute_difference_as_percent_of_the_mean_size": 10.3, "mean_absolute_difference_in_changes_between_members_as_percent_of_their_mean_size": 6.3}, "rev-vdW-DF2 against r²SCAN+rVV10": {"on_each_member's_sign": {"agree": 2, "disagree": 0}, "on_each_pair's_order": {"agree": 1, "disagree": 0}, "mean_difference": -0.07, "mean_absolute_difference_as_percent_of_the_mean_size": 5.8, "mean_absolute_difference_in_changes_between_members_as_percent_of_their_mean_size": 4.2}, "CCSD(T) on a cluster against r²SCAN+rVV10": {"on_each_member's_sign": {"agree": 2, "disagree": 0}, "on_each_pair's_order": {"agree": 1, "disagree": 0}, "mean_difference": 0.28, "mean_absolute_difference_as_percent_of_the_mean_size": 23.1, "mean_absolute_difference_in_changes_between_members_as_percent_of_their_mean_size": 20.8}, "RPBE against r²SCAN+rVV10": {"on_each_member's_sign": {"agree": 2, "disagree": 0}, "on_each_pair's_order": {"agree": 1, "disagree": 0}, "mean_difference": 0.115, "mean_absolute_difference_as_percent_of_the_mean_size": 9.5, "mean_absolute_difference_in_changes_between_members_as_percent_of_their_mean_size": 18.7}, "ωB97M-V on a cluster against r²SCAN+rVV10": {"on_each_member's_sign": {"agree": 2, "disagree": 0}, "on_each_pair's_order": {"agree": 1, "disagree": 0}, "mean_difference": 0.165, "mean_absolute_difference_as_percent_of_the_mean_size": 13.6, "mean_absolute_difference_in_changes_between_members_as_percent_of_their_mean_size": 14.6}}}, {"quantity": "the largest rise on the whole way from the reactants to the products, any desorption included, in eV", "methods_and_checks": ["Plane-wave PAW DFT on slabs in VASP 6.6.1, with no zero-point terms. A learned potential proposed the structures, r²SCAN+rVV10 converged them, and any other method is a single point on those. Where 17 saddles from the same search were set against experiments, mostly for small molecules on silicon and metals, r²SCAN+rVV10's energy from the gas was off by 0.38 eV on average (70% of their mean size), and too low in 16. Against seven measured activation energies of eliminations from silanes, halodisilanes and germanes in the gas, r²SCAN+rVV10 with zero-point terms was off by 0.18 eV on average (8%), and missed our mark on the changes between like reactions (0.28 eV off, or about 100% of their mean size). On those molecules ωB97M-V (7%) and CCSD(T) (5%) met our marks. The highest step of one atom's removal didn't predict the measured activation energies of eight whole etches of Si and SiO₂, and missed our mark. Three of those, all by halogens or their atoms, had a stage for which no path to a stable product was found, and the other five were off by 0.8 eV on average (about 80%). These checks, and any counts of repeated searches, are from calculations in our DFT code, another code. The quickest 26 of 28 steps that were searched afresh in both codes had the same sort of outcome, though in one a search found only a part of the path. Their r²SCAN+rVV10 barriers and other energies differed by a mean 0.018 eV (under 2%), and by at most 0.05 eV but for two reaction energies (0.13 and 0.28 eV), whose searches probably found different products. The other 2 weren't compared. RPBE has no dispersion term, so can put a state that dispersion binds, as it does a large adsorbed molecule, far too high. The methods' agreement is therefore also counted without it. A value “on a cluster” is a hybrid's on the slab, corrected to the named method on a cluster that is cut from it, and so isn't independent of that hybrid's."], "members": [{"member": "H₂O", "r²SCAN+rVV10": 0.97, "CCSD(T) on a cluster": 1.2, "HSE06-D3(BJ)": 1.08, "rev-vdW-DF2": 0.89, "RPBE": 1.13, "ωB97M-V on a cluster": 1.1}, {"member": "none", "r²SCAN+rVV10": 1.45, "CCSD(T) on a cluster": 1.78, "HSE06-D3(BJ)": 1.59, "rev-vdW-DF2": 1.39, "RPBE": 1.52, "ωB97M-V on a cluster": 1.65}], "agreement": {"margin": 0.03, "all methods but CCSD(T) on a cluster and RPBE and ωB97M-V on a cluster": {"on_each_member's_sign": {"agree": 2, "disagree": 0}, "on_each_pair's_order": {"agree": 1, "disagree": 0}}, "all methods": {"on_each_member's_sign": {"agree": 2, "disagree": 0}, "on_each_pair's_order": {"agree": 1, "disagree": 0}}, "HSE06-D3(BJ) against r²SCAN+rVV10": {"on_each_member's_sign": {"agree": 2, "disagree": 0}, "on_each_pair's_order": {"agree": 1, "disagree": 0}, "mean_difference": 0.125, "mean_absolute_difference_as_percent_of_the_mean_size": 10.3, "mean_absolute_difference_in_changes_between_members_as_percent_of_their_mean_size": 6.3}, "rev-vdW-DF2 against r²SCAN+rVV10": {"on_each_member's_sign": {"agree": 2, "disagree": 0}, "on_each_pair's_order": {"agree": 1, "disagree": 0}, "mean_difference": -0.07, "mean_absolute_difference_as_percent_of_the_mean_size": 5.8, "mean_absolute_difference_in_changes_between_members_as_percent_of_their_mean_size": 4.2}, "CCSD(T) on a cluster against r²SCAN+rVV10": {"on_each_member's_sign": {"agree": 2, "disagree": 0}, "on_each_pair's_order": {"agree": 1, "disagree": 0}, "mean_difference": 0.28, "mean_absolute_difference_as_percent_of_the_mean_size": 23.1, "mean_absolute_difference_in_changes_between_members_as_percent_of_their_mean_size": 20.8}, "RPBE against r²SCAN+rVV10": {"on_each_member's_sign": {"agree": 2, "disagree": 0}, "on_each_pair's_order": {"agree": 1, "disagree": 0}, "mean_difference": 0.115, "mean_absolute_difference_as_percent_of_the_mean_size": 9.5, "mean_absolute_difference_in_changes_between_members_as_percent_of_their_mean_size": 18.7}, "ωB97M-V on a cluster against r²SCAN+rVV10": {"on_each_member's_sign": {"agree": 2, "disagree": 0}, "on_each_pair's_order": {"agree": 1, "disagree": 0}, "mean_difference": 0.165, "mean_absolute_difference_as_percent_of_the_mean_size": 13.6, "mean_absolute_difference_in_changes_between_members_as_percent_of_their_mean_size": 14.6}}}, {"quantity": "the saddle's energy from the gas, in eV", "methods_and_checks": ["Plane-wave PAW DFT on slabs in VASP 6.6.1, with no zero-point terms. A learned potential proposed the structures, r²SCAN+rVV10 converged them, and any other method is a single point on those. Where 17 saddles from the same search were set against experiments, mostly for small molecules on silicon and metals, r²SCAN+rVV10's energy from the gas was off by 0.38 eV on average (70% of their mean size), and too low in 16. Against seven measured activation energies of eliminations from silanes, halodisilanes and germanes in the gas, r²SCAN+rVV10 with zero-point terms was off by 0.18 eV on average (8%), and missed our mark on the changes between like reactions (0.28 eV off, or about 100% of their mean size). On those molecules ωB97M-V (7%) and CCSD(T) (5%) met our marks. The highest step of one atom's removal didn't predict the measured activation energies of eight whole etches of Si and SiO₂, and missed our mark. Three of those, all by halogens or their atoms, had a stage for which no path to a stable product was found, and the other five were off by 0.8 eV on average (about 80%). These checks, and any counts of repeated searches, are from calculations in our DFT code, another code. The quickest 26 of 28 steps that were searched afresh in both codes had the same sort of outcome, though in one a search found only a part of the path. Their r²SCAN+rVV10 barriers and other energies differed by a mean 0.018 eV (under 2%), and by at most 0.05 eV but for two reaction energies (0.13 and 0.28 eV), whose searches probably found different products. The other 2 weren't compared. RPBE has no dispersion term, so can put a state that dispersion binds, as it does a large adsorbed molecule, far too high. The methods' agreement is therefore also counted without it. A value “on a cluster” is a hybrid's on the slab, corrected to the named method on a cluster that is cut from it, and so isn't independent of that hybrid's."], "members": [{"member": "H₂O", "r²SCAN+rVV10": 0.24, "CCSD(T) on a cluster": 0.61, "HSE06-D3(BJ)": 0.43, "rev-vdW-DF2": 0.21, "RPBE": 0.92, "ωB97M-V on a cluster": 0.45}, {"member": "none", "r²SCAN+rVV10": 1.27, "CCSD(T) on a cluster": 1.64, "HSE06-D3(BJ)": 1.45, "rev-vdW-DF2": 1.22, "RPBE": 1.54, "ωB97M-V on a cluster": 1.5}], "agreement": {"margin": 0.03, "all methods but CCSD(T) on a cluster and RPBE and ωB97M-V on a cluster": {"on_each_member's_sign": {"agree": 2, "disagree": 0}, "on_each_pair's_order": {"agree": 1, "disagree": 0}}, "all methods": {"on_each_member's_sign": {"agree": 2, "disagree": 0}, "on_each_pair's_order": {"agree": 1, "disagree": 0}}, "HSE06-D3(BJ) against r²SCAN+rVV10": {"on_each_member's_sign": {"agree": 2, "disagree": 0}, "on_each_pair's_order": {"agree": 1, "disagree": 0}, "mean_difference": 0.185, "mean_absolute_difference_as_percent_of_the_mean_size": 24.5, "mean_absolute_difference_in_changes_between_members_as_percent_of_their_mean_size": 1.0}, "rev-vdW-DF2 against r²SCAN+rVV10": {"on_each_member's_sign": {"agree": 2, "disagree": 0}, "on_each_pair's_order": {"agree": 1, "disagree": 0}, "mean_difference": -0.04, "mean_absolute_difference_as_percent_of_the_mean_size": 5.3, "mean_absolute_difference_in_changes_between_members_as_percent_of_their_mean_size": 1.9}, "CCSD(T) on a cluster against r²SCAN+rVV10": {"on_each_member's_sign": {"agree": 2, "disagree": 0}, "on_each_pair's_order": {"agree": 1, "disagree": 0}, "mean_difference": 0.37, "mean_absolute_difference_as_percent_of_the_mean_size": 49.0, "mean_absolute_difference_in_changes_between_members_as_percent_of_their_mean_size": 0.0}, "RPBE against r²SCAN+rVV10": {"on_each_member's_sign": {"agree": 2, "disagree": 0}, "on_each_pair's_order": {"agree": 1, "disagree": 0}, "mean_difference": 0.475, "mean_absolute_difference_as_percent_of_the_mean_size": 62.9, "mean_absolute_difference_in_changes_between_members_as_percent_of_their_mean_size": 39.8}, "ωB97M-V on a cluster against r²SCAN+rVV10": {"on_each_member's_sign": {"agree": 2, "disagree": 0}, "on_each_pair's_order": {"agree": 1, "disagree": 0}, "mean_difference": 0.22, "mean_absolute_difference_as_percent_of_the_mean_size": 29.1, "mean_absolute_difference_in_changes_between_members_as_percent_of_their_mean_size": 1.9}}}, {"quantity": "the adsorption energy, in eV", "methods_and_checks": ["Plane-wave PAW DFT on slabs in VASP 6.6.1, with no zero-point terms. A learned potential proposed the structures, r²SCAN+rVV10 converged them, and any other method is a single point on those. Where 17 saddles from the same search were set against experiments, mostly for small molecules on silicon and metals, r²SCAN+rVV10's energy from the gas was off by 0.38 eV on average (70% of their mean size), and too low in 16. Against seven measured activation energies of eliminations from silanes, halodisilanes and germanes in the gas, r²SCAN+rVV10 with zero-point terms was off by 0.18 eV on average (8%), and missed our mark on the changes between like reactions (0.28 eV off, or about 100% of their mean size). On those molecules ωB97M-V (7%) and CCSD(T) (5%) met our marks. The highest step of one atom's removal didn't predict the measured activation energies of eight whole etches of Si and SiO₂, and missed our mark. Three of those, all by halogens or their atoms, had a stage for which no path to a stable product was found, and the other five were off by 0.8 eV on average (about 80%). These checks, and any counts of repeated searches, are from calculations in our DFT code, another code. The quickest 26 of 28 steps that were searched afresh in both codes had the same sort of outcome, though in one a search found only a part of the path. Their r²SCAN+rVV10 barriers and other energies differed by a mean 0.018 eV (under 2%), and by at most 0.05 eV but for two reaction energies (0.13 and 0.28 eV), whose searches probably found different products. The other 2 weren't compared. RPBE has no dispersion term, so can put a state that dispersion binds, as it does a large adsorbed molecule, far too high. The methods' agreement is therefore also counted without it. A value “on a cluster” is a hybrid's on the slab, corrected to the named method on a cluster that is cut from it, and so isn't independent of that hybrid's."], "members": [{"member": "H₂O", "r²SCAN+rVV10": -0.72, "CCSD(T) on a cluster": -0.59, "HSE06-D3(BJ)": -0.65, "rev-vdW-DF2": -0.68, "RPBE": -0.21, "ωB97M-V on a cluster": -0.65}, {"member": "none", "r²SCAN+rVV10": -0.18, "CCSD(T) on a cluster": -0.13, "HSE06-D3(BJ)": -0.15, "rev-vdW-DF2": -0.17, "RPBE": 0.02, "ωB97M-V on a cluster": -0.15}], "agreement": {"margin": 0.03, "all methods but CCSD(T) on a cluster and RPBE and ωB97M-V on a cluster": {"on_each_member's_sign": {"agree": 2, "disagree": 0}, "on_each_pair's_order": {"agree": 1, "disagree": 0}}, "all methods": {"on_each_member's_sign": {"agree": 1, "disagree": 0, "too_close_to_tell": 1}, "on_each_pair's_order": {"agree": 1, "disagree": 0}}, "HSE06-D3(BJ) against r²SCAN+rVV10": {"on_each_member's_sign": {"agree": 2, "disagree": 0}, "on_each_pair's_order": {"agree": 1, "disagree": 0}, "mean_difference": 0.05, "mean_absolute_difference_as_percent_of_the_mean_size": 11.1, "mean_absolute_difference_in_changes_between_members_as_percent_of_their_mean_size": 7.4}, "rev-vdW-DF2 against r²SCAN+rVV10": {"on_each_member's_sign": {"agree": 2, "disagree": 0}, "on_each_pair's_order": {"agree": 1, "disagree": 0}, "mean_difference": 0.025, "mean_absolute_difference_as_percent_of_the_mean_size": 5.6, "mean_absolute_difference_in_changes_between_members_as_percent_of_their_mean_size": 5.6}, "CCSD(T) on a cluster against r²SCAN+rVV10": {"on_each_member's_sign": {"agree": 2, "disagree": 0}, "on_each_pair's_order": {"agree": 1, "disagree": 0}, "mean_difference": 0.09, "mean_absolute_difference_as_percent_of_the_mean_size": 20.0, "mean_absolute_difference_in_changes_between_members_as_percent_of_their_mean_size": 14.8}, "RPBE against r²SCAN+rVV10": {"on_each_member's_sign": {"agree": 1, "disagree": 0, "too_close_to_tell": 1}, "on_each_pair's_order": {"agree": 1, "disagree": 0}, "mean_difference": 0.355, "mean_absolute_difference_as_percent_of_the_mean_size": 78.9, "mean_absolute_difference_in_changes_between_members_as_percent_of_their_mean_size": 57.4}, "ωB97M-V on a cluster against r²SCAN+rVV10": {"on_each_member's_sign": {"agree": 2, "disagree": 0}, "on_each_pair's_order": {"agree": 1, "disagree": 0}, "mean_difference": 0.05, "mean_absolute_difference_as_percent_of_the_mean_size": 11.1, "mean_absolute_difference_in_changes_between_members_as_percent_of_their_mean_size": 7.4}}}, {"quantity": "the reaction energy, in eV", "methods_and_checks": ["Plane-wave PAW DFT on slabs in VASP 6.6.1, with no zero-point terms. A learned potential proposed the structures, r²SCAN+rVV10 converged them, and any other method is a single point on those. Where 17 saddles from the same search were set against experiments, mostly for small molecules on silicon and metals, r²SCAN+rVV10's energy from the gas was off by 0.38 eV on average (70% of their mean size), and too low in 16. Against seven measured activation energies of eliminations from silanes, halodisilanes and germanes in the gas, r²SCAN+rVV10 with zero-point terms was off by 0.18 eV on average (8%), and missed our mark on the changes between like reactions (0.28 eV off, or about 100% of their mean size). On those molecules ωB97M-V (7%) and CCSD(T) (5%) met our marks. The highest step of one atom's removal didn't predict the measured activation energies of eight whole etches of Si and SiO₂, and missed our mark. Three of those, all by halogens or their atoms, had a stage for which no path to a stable product was found, and the other five were off by 0.8 eV on average (about 80%). These checks, and any counts of repeated searches, are from calculations in our DFT code, another code. The quickest 26 of 28 steps that were searched afresh in both codes had the same sort of outcome, though in one a search found only a part of the path. Their r²SCAN+rVV10 barriers and other energies differed by a mean 0.018 eV (under 2%), and by at most 0.05 eV but for two reaction energies (0.13 and 0.28 eV), whose searches probably found different products. The other 2 weren't compared. RPBE has no dispersion term, so can put a state that dispersion binds, as it does a large adsorbed molecule, far too high. The methods' agreement is therefore also counted without it. A value “on a cluster” is a hybrid's on the slab, corrected to the named method on a cluster that is cut from it, and so isn't independent of that hybrid's. A relay comes back unchanged, so it can't change this energy. Any differences here only show which forms of the surface and the product each case's search found."], "members": [{"member": "H₂O", "r²SCAN+rVV10": -0.84, "CCSD(T) on a cluster": -0.8, "HSE06-D3(BJ)": -0.59, "rev-vdW-DF2": -0.73, "RPBE": -0.92, "ωB97M-V on a cluster": -0.81}, {"member": "none", "r²SCAN+rVV10": -0.84, "CCSD(T) on a cluster": -0.8, "HSE06-D3(BJ)": -0.59, "rev-vdW-DF2": -0.73, "RPBE": -0.92, "ωB97M-V on a cluster": -0.81}], "agreement": {"margin": 0.03, "all methods but CCSD(T) on a cluster and RPBE and ωB97M-V on a cluster": {"on_each_member's_sign": {"agree": 2, "disagree": 0}, "on_each_pair's_order": {"agree": 0, "disagree": 0, "too_close_to_tell": 1}}, "all methods": {"on_each_member's_sign": {"agree": 2, "disagree": 0}, "on_each_pair's_order": {"agree": 0, "disagree": 0, "too_close_to_tell": 1}}, "HSE06-D3(BJ) against r²SCAN+rVV10": {"on_each_member's_sign": {"agree": 2, "disagree": 0}, "on_each_pair's_order": {"agree": 0, "disagree": 0, "too_close_to_tell": 1}, "mean_difference": 0.25, "mean_absolute_difference_as_percent_of_the_mean_size": 29.8, "mean_absolute_difference_in_changes_between_members_as_percent_of_their_mean_size": null}, "rev-vdW-DF2 against r²SCAN+rVV10": {"on_each_member's_sign": {"agree": 2, "disagree": 0}, "on_each_pair's_order": {"agree": 0, "disagree": 0, "too_close_to_tell": 1}, "mean_difference": 0.11, "mean_absolute_difference_as_percent_of_the_mean_size": 13.1, "mean_absolute_difference_in_changes_between_members_as_percent_of_their_mean_size": null}, "CCSD(T) on a cluster against r²SCAN+rVV10": {"on_each_member's_sign": {"agree": 2, "disagree": 0}, "on_each_pair's_order": {"agree": 0, "disagree": 0, "too_close_to_tell": 1}, "mean_difference": 0.04, "mean_absolute_difference_as_percent_of_the_mean_size": 4.8, "mean_absolute_difference_in_changes_between_members_as_percent_of_their_mean_size": null}, "RPBE against r²SCAN+rVV10": {"on_each_member's_sign": {"agree": 2, "disagree": 0}, "on_each_pair's_order": {"agree": 0, "disagree": 0, "too_close_to_tell": 1}, "mean_difference": -0.08, "mean_absolute_difference_as_percent_of_the_mean_size": 9.5, "mean_absolute_difference_in_changes_between_members_as_percent_of_their_mean_size": null}, "ωB97M-V on a cluster against r²SCAN+rVV10": {"on_each_member's_sign": {"agree": 2, "disagree": 0}, "on_each_pair's_order": {"agree": 0, "disagree": 0, "too_close_to_tell": 1}, "mean_difference": 0.03, "mean_absolute_difference_as_percent_of_the_mean_size": 3.6, "mean_absolute_difference_in_changes_between_members_as_percent_of_their_mean_size": null}}}]}